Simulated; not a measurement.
{"material": "Ru(0001) on NbB(010) (CrB structure)", "family": "metal films on borides", "design": {"metal": "Ru(0001)", "substrate": "NbB(010)"}, "interface": "Ru(0001) on NbB(010) (CrB structure)", "metal_structure": "hcp", "model": "A clean film on a clean face, at 0 K. It is strained to a common cell with at least six of its atoms to a layer, and never to a smaller one or a multiple of that, even where the two lattices match, so it usually meets the face at many different sites. The work of adhesion is the work to part them, or twice the metal's surface energy if that is less. The contact angle follows from it by the Young–Dupré equation.", "method": "r²SCAN+rVV10 with PAW at 450 eV, in the DFT code. The learned potential PET-MAD searched for the face's reconstruction and the film's placing, and DFT relaxed the lowest that it found, with the ceramic's lower half held and the film's outer layers rigid. There is no dipole correction. Each material's crystal and surface energy, and an insulator's band edges, were calculated once beforehand, and aren't among this design's timed runs.", "check_against_measurements": {"summary": "The work of adhesion was compared with published wetting, mostly read at second hand (Samsonov 1973, Passerone 2006 and 2007, and others). Nearly all is of liquid drops, whose works were divided by 0.78, the median ratio of the liquids' measured tensions to the calculated surface energies. On 18 pairs, changes were 1.21 J/m² off, against 1.36 for predicting none. All 18 were calculated to wet fully, though 13 were measured at over 90°, perhaps on oxidised faces. Each value is then twice the metal's surface energy, whatever the substrate. With one disputed pair, Cu on TiB₂, the method is no better than predicting no change. The height is unchecked. Those pairs are all on TiB₂, ZrB₂ and HfB₂, so the other borides are unchecked, as are films of Sb, Bi and compounds.", "properties": {"work of adhesion": {"bar": "missed, with an error in a change of 1.21 J/m² where at most 0.45 was allowed, and 55% of signs right where 80% were needed", "least_change_taken_as_resolved": "1.3 J/m²"}}}, "work_of_adhesion_J_per_m2": 5.13, "work_to_part_J_per_m2": 5.13, "work_to_part_before_sides_relax_J_per_m2": 6.11, "work_to_part_by_PET_MAD_J_per_m2": 4.34, "given_back_as_sides_relax_J_per_m2": {"film": 0.89, "ceramic": 0.09}, "contact_angle_degrees": 54, "metal_surface_energy_J_per_m2": 3.24, "ceramic_surface_energy_mean_of_both_faces_J_per_m2": 3.72, "first_layer_above_highest_ceramic_atom_angstrom": 2.17, "first_layer_to_nearest_ceramic_atom": {"Ru–Nb": {"least_angstrom": 2.46, "mean_angstrom": 2.62, "film_atoms": 12, "film_atoms_near_the_least": 11, "near_means_within_angstrom": 0.35}, "Ru–B": {"least_angstrom": 2.56, "mean_angstrom": 3.29, "film_atoms": 12, "film_atoms_near_the_least": 3, "near_means_within_angstrom": 0.35}}, "in_the_top_angstrom_of_a_cell_of_the_bare_face": "1 Nb and 1 B", "area_angstrom2": 72.9, "film_principal_strains": [0.0046, -0.0389], "angle_as_laid_between_film_shortest_in_plane_bond_and_face_shortest_repeat_degrees": 11.8, "k_mesh": [4, 3, 1], "crystals": ["NbB is indexed in Cmcm, with a = 3.293 Å, b = 8.729 Å, c = 3.163 Å, as DFT relaxed it. It started from the Crystallography Open Database's entry 1511254, which PET-MAD relaxed first."], "structure_relaxed_by_PET_MAD": {"cell_angstrom": [[-3.293, -6.326, 0.0], [9.879, -3.163, 0.0], [0.0, 0.0, 26.64]], "elements": ["Nb", "Nb", "Nb", "Nb", "Nb", "Nb", "Nb", "B", "B", "B", "B", "B", "B", "B", "B", "B", "B", "B", "B", "B", "B", "Nb", "Nb", "Nb", "Nb", "Nb", "Nb", "Nb", "Nb", "Nb", "Nb", "Nb", "Nb", "Nb", "Nb", "B", "B", "B", "B", "B", "B", "B", "B", "B", "B", "B", "B", "B", "B", "Nb", "Nb", "Nb", "Nb", "Nb", "Nb", "Nb", "Ru", "Ru", "Ru", "Ru", "Ru", "Ru", "Ru", "Ru", "Ru", "Ru", "Ru", "Ru", "Ru", "Ru", "Ru", "Ru", "Ru", "Ru", "Ru", "Ru", "Ru", "Ru", "Ru", "Ru", "Ru", "Ru", "Ru", "Ru", "Ru", "Ru", "Ru", "Ru", "Ru", "Ru", "Ru", "Ru", "Ru", "Ru", "Ru", "Ru", "Ru", "Ru", "Ru", "Ru", "Ru", "Ru", "Ru", "Ru"], "positions_angstrom": [[6.586, -3.955, 5.5], [3.293, -3.955, 5.5], [0.0, -3.955, 5.5], [3.293, -7.118, 5.5], [0.0, -7.118, 5.5], [0.0, -0.792, 5.5], [6.586, -7.118, 5.5], [4.94, -5.536, 6.255], [1.646, -5.536, 6.255], [-1.647, -5.536, 6.255], [4.94, -2.373, 6.255], [1.646, -2.373, 6.255], [8.233, -5.536, 6.255], [4.94, -8.698, 6.255], [4.94, -3.954, 7.205], [1.647, -3.954, 7.205], [-1.646, -3.954, 7.205], [1.647, -7.117, 7.205], [1.647, -0.791, 7.205], [8.233, -3.954, 7.205], [4.94, -7.117, 7.205], [6.586, -5.535, 7.985], [3.293, -5.535, 7.985], [-0.0, -5.535, 7.985], [6.586, -2.372, 7.985], [3.293, -2.372, 7.985], [-0.0, -2.372, 7.985], [6.586, -8.698, 7.985], [4.949, -3.948, 9.833], [1.643, -3.948, 9.835], [-1.639, -3.952, 9.835], [1.641, -7.112, 9.837], [1.653, -0.793, 9.835], [8.225, -3.952, 9.832], [4.941, -7.114, 9.808], [6.585, -5.535, 10.599], [3.304, -5.533, 10.587], [0.002, -5.534, 10.621], [6.59, -2.367, 10.603], [3.296, -2.368, 10.617], [-0.002, -2.373, 10.617], [6.58, -8.696, 10.583], [6.588, -3.948, 11.622], [3.299, -3.949, 11.518], [0.007, -3.966, 11.621], [3.314, -7.118, 11.511], [-0.006, -7.103, 11.626], [-0.004, -0.793, 11.514], [6.568, -7.113, 11.514], [4.947, -5.518, 12.394], [1.683, -5.56, 12.385], [-1.676, -5.513, 12.373], [4.953, -2.36, 12.391], [1.647, -2.374, 12.43], [8.219, -5.543, 12.387], [4.95, -8.713, 12.398], [-2.24, -6.079, 14.804], [-0.225, -4.08, 14.105], [1.578, -2.362, 14.913], [0.128, -6.955, 14.102], [2.109, -4.994, 14.832], [4.018, -3.227, 14.715], [2.715, -7.582, 14.65], [4.588, -5.805, 14.842], [6.531, -3.924, 14.101], [5.148, -8.418, 14.866], [7.058, -6.648, 14.606], [-0.84, -1.492, 14.727], [0.61, -1.211, 16.936], [-0.721, -5.698, 16.796], [1.136, -3.878, 16.907], [3.125, -1.982, 16.854], [1.69, -6.509, 16.819], [3.649, -4.631, 16.914], [5.574, -2.816, 16.712], [4.169, -7.29, 16.917], [6.137, -5.422, 16.815], [8.0, -3.612, 16.858], [6.68, -8.047, 16.888], [-1.292, -3.087, 16.691], [-2.224, -6.067, 19.012], [-0.303, -4.222, 19.012], [1.618, -2.377, 19.012], [0.246, -6.858, 19.012], [2.167, -5.013, 19.012], [4.088, -3.168, 19.012], [2.715, -7.648, 19.012], [4.636, -5.803, 19.012], [6.557, -3.958, 19.012], [5.185, -8.439, 19.012], [7.106, -6.594, 19.012], [-0.852, -1.586, 19.012], [0.612, -1.235, 21.14], [-0.761, -5.716, 21.14], [1.16, -3.87, 21.14], [3.081, -2.025, 21.14], [1.709, -6.506, 21.14], [3.63, -4.661, 21.14], [5.551, -2.816, 21.14], [4.179, -7.297, 21.14], [6.1, -5.452, 21.14], [8.021, -3.607, 21.14], [6.649, -8.088, 21.14], [-1.309, -3.08, 21.14]]}, "structure_relaxed_by_DFT": {"cell_angstrom": [[-3.293, -6.326, 0.0], [9.879, -3.163, 0.0], [0.0, 0.0, 26.64]], "elements": ["Nb", "Nb", "Nb", "Nb", "Nb", "Nb", "Nb", "B", "B", "B", "B", "B", "B", "B", "B", "B", "B", "B", "B", "B", "B", "Nb", "Nb", "Nb", "Nb", "Nb", "Nb", "Nb", "Nb", "Nb", "Nb", "Nb", "Nb", "Nb", "Nb", "B", "B", "B", "B", "B", "B", "B", "B", "B", "B", "B", "B", "B", "B", "Nb", "Nb", "Nb", "Nb", "Nb", "Nb", "Nb", "Ru", "Ru", "Ru", "Ru", "Ru", "Ru", "Ru", "Ru", "Ru", "Ru", "Ru", "Ru", "Ru", "Ru", "Ru", "Ru", "Ru", "Ru", "Ru", "Ru", "Ru", "Ru", "Ru", "Ru", "Ru", "Ru", "Ru", "Ru", "Ru", "Ru", "Ru", "Ru", "Ru", "Ru", "Ru", "Ru", "Ru", "Ru", "Ru", "Ru", "Ru", "Ru", "Ru", "Ru", "Ru", "Ru", "Ru", "Ru"], "positions_angstrom": [[6.586, -3.955, 5.5], [3.293, -3.955, 5.5], [0.0, -3.955, 5.5], [3.293, -7.118, 5.5], [0.0, -7.118, 5.5], [0.0, -0.792, 5.5], [6.586, -7.118, 5.5], [4.94, -5.536, 6.255], [1.646, -5.536, 6.255], [-1.647, -5.536, 6.255], [4.94, -2.373, 6.255], [1.646, -2.373, 6.255], [8.233, -5.536, 6.255], [4.94, -8.698, 6.255], [4.94, -3.954, 7.205], [1.647, -3.954, 7.205], [-1.646, -3.954, 7.205], [1.647, -7.117, 7.205], [1.647, -0.791, 7.205], [8.233, -3.954, 7.205], [4.94, -7.117, 7.205], [6.586, -5.535, 7.985], [3.293, -5.535, 7.985], [0.0, -5.535, 7.985], [6.586, -2.372, 7.985], [3.293, -2.372, 7.985], [0.0, -2.372, 7.985], [6.586, -8.698, 7.985], [4.939, -3.95, 9.865], [1.643, -3.951, 9.868], [-1.648, -3.949, 9.862], [1.643, -7.116, 9.868], [1.646, -0.792, 9.867], [8.229, -3.95, 9.865], [4.937, -7.115, 9.858], [6.581, -5.529, 10.614], [3.295, -5.533, 10.621], [-0.004, -5.534, 10.625], [6.586, -2.371, 10.622], [3.29, -2.368, 10.633], [-0.006, -2.373, 10.627], [6.583, -8.692, 10.618], [6.588, -3.946, 11.611], [3.291, -3.944, 11.539], [0.004, -3.959, 11.615], [3.301, -7.122, 11.54], [-0.013, -7.109, 11.621], [-0.006, -0.794, 11.536], [6.572, -7.104, 11.543], [4.944, -5.491, 12.42], [1.638, -5.565, 12.395], [-1.644, -5.506, 12.397], [4.95, -2.366, 12.41], [1.63, -2.363, 12.45], [8.211, -5.542, 12.403], [4.941, -8.722, 12.428], [-2.232, -6.1, 14.803], [-0.194, -4.101, 14.167], [1.613, -2.396, 14.911], [0.165, -7.008, 14.17], [2.145, -5.024, 14.82], [4.046, -3.237, 14.733], [2.752, -7.592, 14.598], [4.631, -5.835, 14.854], [6.571, -3.963, 14.184], [5.161, -8.46, 14.881], [7.065, -6.692, 14.571], [-0.812, -1.536, 14.72], [0.63, -1.241, 16.942], [-0.719, -5.719, 16.853], [1.147, -3.904, 16.898], [3.136, -2.003, 16.864], [1.704, -6.531, 16.829], [3.665, -4.666, 16.916], [5.59, -2.822, 16.771], [4.183, -7.307, 16.928], [6.149, -5.45, 16.849], [8.014, -3.645, 16.861], [6.694, -8.077, 16.887], [-1.283, -3.098, 16.751], [-2.213, -6.086, 18.992], [-0.292, -4.241, 18.992], [1.629, -2.396, 18.992], [0.257, -6.877, 18.992], [2.178, -5.032, 18.992], [4.099, -3.187, 18.992], [2.727, -7.667, 18.992], [4.648, -5.822, 18.992], [6.569, -3.977, 18.992], [5.197, -8.458, 18.992], [7.118, -6.613, 18.992], [-0.84, -1.605, 18.992], [0.623, -1.254, 21.12], [-0.749, -5.734, 21.12], [1.172, -3.889, 21.12], [3.093, -2.044, 21.12], [1.721, -6.525, 21.12], [3.642, -4.68, 21.12], [5.563, -2.835, 21.12], [4.191, -7.316, 21.12], [6.112, -5.471, 21.12], [8.033, -3.626, 21.12], [6.66, -8.107, 21.12], [-1.298, -3.099, 21.12]]}, "run_times": ["search of a film's placings with PET-MAD (104 atoms): 92 s on 16 vCPUs (AMD EPYC).", "r²SCAN+rVV10 relaxation of a slab, 5 runs (48 to 104 atoms): 44 to 463 s each on 16 vCPUs (AMD EPYC, Intel Xeon)."]}